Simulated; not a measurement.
{"material": "amorphous SiO₂/largely crystalline HfO₂ with an oxide layer of 50% Ce and 50% Sn", "family": "dipole layers between amorphous silica and largely crystalline hafnia", "design": {"dopant": "Sn", "codopant": "Ce", "share": 50}, "added_cations_1e14_per_cm2": {"Ce": 3.63, "Sn": 3.63}, "method": "Learned potentials made this structure. NEP89 quenched the two films, and PET-MAD relaxed them, and then, with every mass set to 25 u, melted the middle of the stack at 5000 K, held it at 3200 K for 4.5 ps, cooled it to 1400 K in 9 ps and then to 100 K, and relaxed it. r²SCAN at 500 eV (PAW, Γ point, dipole correction) then relaxed it for up to 12 steps, towards 0.12 eV/Å. Atoms tagged 0 stayed where the potentials put them, and those tagged 2 moved as one body. The undoped stacks' and crystalline oxides' values were calculated beforehand in the DFT code, with the same PAW files. A threshold shift is the vacuum step of a blank, which is the same stack with a layer of HfO₂, less this stack's.", "check_against_measurements": "This method missed its check: for six elements, differences between mean shifts were 0.32 V off, where 0.25 was allowed and predicting no change gives 0.44. That supports a large change's direction, and not its size. The other quantities are unchecked. No measured shift was compared for Ce. No measured shift was compared for Sn.", "limits": "There is no silicon channel, gate metal or fixed charge, and the layer was put at the interface by hand. The potentials have no explicit long-range electrostatics. PET-MAD's energies favour large dipoles more than r²SCAN's do, so it probably exaggerates differences between layers. The slab's free faces can set its gap. The melt's height is fixed by an assumed volume for each oxide, which the added thickness mostly repeats.", "note": "This is one small glass. Its step scatters from glass to glass by 0.6 to 1.2 V, depending on the layer, so only the mean of many is a prediction. A state's shares are as the DFT code divides it among the atoms, and another division would give other shares.", "zero_of_the_shifts": "The blank only adds HfO₂ to HfO₂, which should shift nothing, yet its vacuum step lies 0.26 ± 0.05 V from that of the stack with no layer, for an unknown cause. So the zero of these shifts is unsure by about that much, and those from the blank were mostly more negative than the measured ones.", "threshold_shift_of_all_cells_V": {"mean": -0.331, "standard_error": 0.055, "cells": 119, "mean_from_the_stack_with_no_layer": -0.073}, "r2SCAN": {"vacuum_step_hafnia_less_silica_eV": -1.319, "slab_gap_eV": 0.74, "highest_filled_state_shares": {"O": 0.53, "Si": 0.01, "Hf": 0.01, "Sn": 0.36, "Ce": 0.09}, "lowest_empty_state_shares": {"O": 0.03, "Si": 0.0, "Hf": 0.0, "Sn": 0.0, "Ce": 0.97}, "threshold_shift_V": -0.325, "largest_force_left_eV_per_angstrom": 0.053, "dopants": {"Ce": {"effective_coordination_number": 4.96, "oxygen_bond_angstrom": 2.241, "share_of_its_oxygens_on_Si": 0.37, "share_of_its_oxygens_on_Hf": 0.42}, "Sn": {"effective_coordination_number": 4.14, "oxygen_bond_angstrom": 2.028, "share_of_its_oxygens_on_Si": 0.5, "share_of_its_oxygens_on_Hf": 0.31}}, "Si_O_Si_bridges": 39, "oxygens_on_one_Si": 18, "O_O_bonds": 1}, "structure_from_the_learned_potentials": {"cell_angstrom": [10.5, 10.5, 30.0], "elements": "O O O O O O Si Si Si O O O Si O Si Si Si Si O O O O O Si O O O Si O O Si O O O Si O O O Si O O Si O O O O O Si Si O Si O O O O O Si O O Si O Si O Si Si Si O O Si O O O O Hf Hf O Hf Hf O O Hf O O O Hf O O O O O O O Hf O Hf O O O O O Hf Hf O O O Hf Hf Hf O Hf O Hf O O O Hf O Hf O O O O O Hf O O O O O Hf O O Hf O Hf O O O Hf O O Hf Hf O O O Sn O Sn O Sn O O O O Ce Ce O O O O Sn Ce O Ce O O O", "tags": "110011000000110100011000011101011011011011000001000010111000010101010111122221121222212121222121212221222112111121121212212111122212111111112212111111111111111111111111", "positions_angstrom": [[0.819, 3.691, 11.05], [4.346, 8.092, 10.705], [2.245, 6.961, 6.253], [9.739, 0.756, 5.467], [1.222, 1.11, 11.396], [6.802, 10.498, 10.704], [4.377, 3.445, 7.035], [8.325, 4.834, 6.815], [2.793, 5.748, 7.182], [3.972, 4.904, 6.402], [1.731, 2.239, 9.105], [9.006, 8.667, 5.794], [1.382, 7.838, 15.61], [7.735, 1.407, 13.709], [6.05, 4.673, 9.043], [3.961, 5.125, 16.826], [5.438, 9.182, 6.871], [8.047, 7.608, 6.592], [8.058, 1.578, 7.238], [3.258, 2.718, 11.22], [3.162, 5.947, 11.14], [2.16, 9.079, 8.004], [0.265, 2.458, 7.043], [9.608, 6.411, 8.826], [4.755, 3.789, 8.595], [7.055, 4.143, 10.183], [8.8, 3.852, 11.951], [1.032, 10.019, 11.576], [3.973, 8.956, 6.196], [3.208, 8.208, 18.19], [6.451, 1.424, 7.115], [8.816, 7.732, 13.688], [0.185, 3.204, 13.614], [10.213, 9.863, 7.674], [9.785, 6.44, 13.857], [8.701, 5.397, 14.591], [1.187, 9.284, 5.596], [5.519, 6.062, 9.669], [3.892, 2.821, 12.701], [9.506, 5.06, 7.928], [9.081, 5.96, 10.299], [10.37, 4.068, 12.281], [5.422, 9.258, 8.514], [1.712, 4.614, 7.653], [3.032, 2.526, 6.921], [6.487, 8.022, 6.465], [5.645, 2.652, 6.403], [4.042, 6.648, 9.975], [9.346, 2.083, 6.377], [3.34, 6.514, 8.494], [2.411, 8.58, 6.468], [6.914, 4.845, 7.662], [0.775, 6.909, 14.424], [8.411, 7.38, 8.2], [0.559, 9.414, 10.156], [7.179, 5.283, 18.779], [1.776, 2.438, 10.684], [0.404, 7.352, 8.597], [8.251, 6.157, 5.878], [1.647, 2.975, 7.676], [6.047, 0.08, 6.312], [4.024, 9.464, 11.5], [5.942, 1.275, 8.648], [7.982, 5.06, 11.173], [10.173, 9.781, 6.053], [5.634, 10.499, 9.558], [8.738, 3.546, 5.893], [4.23, 0.146, 10.394], [0.667, 8.96, 8.618], [3.455, 4.277, 13.322], [2.483, 9.337, 12.006], [5.462, 2.521, 12.548], [5.816, 4.402, 20.916], [2.145, 4.292, 23.001], [9.142, 4.286, 23.007], [0.393, 0.151, 22.709], [0.398, 6.876, 24.102], [7.192, 6.08, 20.635], [5.285, 6.742, 20.289], [7.396, 5.401, 22.722], [4.074, 8.474, 20.049], [7.396, 0.152, 22.716], [5.648, 5.732, 24.533], [0.378, 2.872, 22.518], [3.894, 1.623, 24.102], [0.269, 8.265, 19.267], [2.143, 0.483, 24.519], [8.721, 7.226, 16.94], [5.642, 2.92, 24.487], [4.431, 0.055, 16.456], [2.153, 8.176, 24.465], [3.912, 8.125, 22.514], [0.389, 1.624, 24.101], [2.333, 9.593, 20.867], [3.903, 6.878, 24.102], [8.936, 4.413, 20.882], [9.149, 8.173, 24.479], [2.863, 5.432, 15.638], [2.149, 5.736, 24.525], [2.137, 2.922, 24.468], [5.648, 9.538, 22.998], [0.523, 10.135, 20.186], [9.145, 0.478, 24.527], [3.898, 0.152, 22.707], [5.653, 8.174, 24.477], [7.364, 9.723, 19.788], [4.521, 8.644, 16.614], [5.648, 4.287, 23.01], [3.226, 5.335, 18.296], [3.3, 1.768, 20.626], [2.297, 4.006, 20.923], [4.197, 1.683, 17.563], [5.64, 0.477, 24.525], [7.792, 7.645, 19.616], [2.79, 6.792, 20.434], [7.392, 1.624, 24.109], [2.194, 1.951, 17.067], [9.144, 9.537, 23.0], [0.406, 0.032, 18.228], [9.151, 5.73, 24.531], [3.902, 2.873, 22.521], [0.954, 7.15, 16.98], [3.9, 5.4, 22.717], [0.249, 3.615, 20.315], [0.085, 3.444, 16.203], [5.731, 8.652, 18.332], [5.632, 9.464, 20.898], [9.136, 2.921, 24.485], [7.39, 2.871, 22.524], [2.146, 9.542, 22.994], [4.194, 3.034, 19.382], [0.395, 5.398, 22.716], [6.949, 7.071, 17.686], [3.932, 0.521, 19.245], [1.586, 6.744, 18.834], [9.134, 9.907, 20.845], [0.408, 9.162, 15.711], [9.652, 2.581, 18.941], [3.964, 5.072, 20.204], [7.199, 3.025, 16.798], [0.392, 8.123, 22.516], [7.401, 6.878, 24.109], [9.822, 8.756, 17.489], [7.402, 8.122, 22.519], [7.194, 5.952, 12.232], [4.211, 3.536, 16.55], [0.176, 1.812, 17.398], [5.016, 9.804, 12.756], [7.031, 6.885, 14.05], [9.562, 1.082, 15.837], [0.663, 0.334, 14.467], [6.394, 7.991, 15.709], [1.344, 1.645, 20.235], [2.921, 8.162, 15.269], [6.365, 2.037, 17.416], [3.168, 6.418, 13.244], [8.661, 2.911, 14.919], [0.051, 9.789, 12.819], [6.949, 1.223, 19.935], [5.071, 6.759, 13.667], [3.189, 1.911, 13.85], [6.364, 0.777, 12.481], [2.126, 3.306, 15.151], [0.553, 5.129, 19.173], [7.299, 3.033, 19.274], [0.006, 5.662, 12.594], [5.212, 6.136, 16.878], [8.264, 9.802, 18.035]]}, "structure_after_r2SCAN": {"cell_angstrom": [10.5, 10.5, 30.0], "elements": "O O O O O O Si Si Si O O O Si O Si Si Si Si O O O O O Si O O O Si O O Si O O O Si O O O Si O O Si O O O O O Si Si O Si O O O O O Si O O Si O Si O Si Si Si O O Si O O O O Hf Hf O Hf Hf O O Hf O O O Hf O O O O O O O Hf O Hf O O O O O Hf Hf O O O Hf Hf Hf O Hf O Hf O O O Hf O Hf O O O O O Hf O O O O O Hf O O Hf O Hf O O O Hf O O Hf Hf O O O Sn O Sn O Sn O O O O Ce Ce O O O O Sn Ce O Ce O O O", "tags": "110011000000110100011000011101011011011011000001000010111000010101010111122221121222212121222121212221222112111121121212212111122212111111112212111111111111111111111111", "positions_angstrom": [[0.994, 3.64, 11.129], [4.293, 8.008, 10.746], [2.245, 6.961, 6.253], [9.739, 0.756, 5.467], [1.199, 1.065, 11.389], [6.879, 10.418, 10.658], [4.377, 3.445, 7.035], [8.325, 4.834, 6.815], [2.793, 5.748, 7.182], [3.972, 4.904, 6.402], [1.731, 2.239, 9.105], [9.006, 8.667, 5.794], [1.584, 7.398, 15.649], [7.876, 1.139, 13.726], [6.05, 4.673, 9.043], [4.22, 4.623, 16.822], [5.438, 9.182, 6.871], [8.047, 7.608, 6.592], [8.058, 1.578, 7.238], [3.366, 2.523, 11.177], [3.255, 5.784, 11.112], [2.16, 9.079, 8.004], [0.265, 2.458, 7.043], [9.608, 6.411, 8.826], [4.755, 3.789, 8.595], [7.052, 4.105, 10.166], [8.898, 3.658, 11.793], [1.054, 9.974, 11.577], [3.973, 8.956, 6.196], [3.425, 7.674, 18.206], [6.451, 1.424, 7.115], [8.973, 7.476, 13.84], [0.224, 3.028, 13.632], [10.213, 9.863, 7.674], [9.903, 6.156, 13.932], [8.799, 5.086, 14.613], [1.187, 9.284, 5.596], [5.551, 6.076, 9.649], [3.987, 2.581, 12.663], [9.506, 5.06, 7.928], [9.108, 5.92, 10.293], [10.421, 3.888, 12.284], [5.422, 9.258, 8.514], [1.712, 4.614, 7.653], [3.032, 2.526, 6.921], [6.487, 8.022, 6.465], [5.645, 2.652, 6.403], [4.056, 6.595, 9.959], [9.346, 2.083, 6.377], [3.34, 6.514, 8.494], [2.411, 8.58, 6.468], [6.914, 4.845, 7.662], [0.947, 6.474, 14.473], [8.411, 7.38, 8.2], [0.574, 9.381, 10.161], [7.462, 4.754, 18.823], [1.851, 2.352, 10.684], [0.404, 7.352, 8.597], [8.251, 6.157, 5.878], [1.647, 2.975, 7.676], [6.047, 0.08, 6.312], [4.059, 9.405, 11.518], [5.942, 1.275, 8.648], [8.073, 4.932, 11.136], [10.173, 9.781, 6.053], [5.674, 10.484, 9.554], [8.738, 3.546, 5.893], [4.292, 0.084, 10.422], [0.667, 8.96, 8.618], [3.566, 4.025, 13.309], [2.519, 9.354, 12.025], [5.564, 2.302, 12.566], [6.107, 3.832, 20.923], [2.429, 3.68, 23.015], [9.426, 3.674, 23.021], [0.677, -0.461, 22.724], [0.682, 6.264, 24.116], [7.458, 5.545, 20.684], [5.555, 6.176, 20.291], [7.68, 4.789, 22.736], [4.341, 7.906, 20.056], [7.68, -0.46, 22.73], [5.931, 5.12, 24.548], [0.661, 2.261, 22.532], [4.178, 1.011, 24.116], [0.52, 7.725, 19.292], [2.427, -0.129, 24.533], [8.931, 6.736, 16.967], [5.926, 2.308, 24.501], [4.627, -0.407, 16.464], [2.437, 7.564, 24.48], [4.196, 7.513, 22.528], [0.673, 1.012, 24.115], [2.612, 9.022, 20.876], [4.187, 6.266, 24.116], [9.222, 3.834, 20.898], [9.433, 7.561, 24.493], [3.086, 5.001, 15.698], [2.433, 5.124, 24.539], [2.421, 2.31, 24.482], [5.932, 8.926, 23.012], [0.808, 9.584, 20.206], [9.429, -0.134, 24.541], [4.182, -0.46, 22.722], [5.937, 7.562, 24.491], [7.633, 9.208, 19.853], [4.731, 8.191, 16.654], [5.932, 3.675, 23.024], [3.52, 4.818, 18.305], [3.568, 1.238, 20.628], [2.586, 3.421, 20.938], [4.39, 1.216, 17.562], [5.924, -0.134, 24.539], [8.016, 7.119, 19.654], [3.048, 6.23, 20.435], [7.676, 1.012, 24.123], [2.385, 1.541, 17.087], [9.428, 8.925, 23.014], [0.636, -0.484, 18.246], [9.435, 5.118, 24.545], [4.186, 2.261, 22.535], [1.17, 6.687, 17.006], [4.184, 4.788, 22.731], [0.534, 3.057, 20.324], [0.23, 2.986, 16.254], [5.922, 8.117, 18.369], [5.888, 8.902, 20.916], [9.42, 2.309, 24.499], [7.674, 2.259, 22.538], [2.43, 8.93, 23.008], [4.463, 2.516, 19.379], [0.678, 4.786, 22.73], [7.176, 6.552, 17.741], [4.155, 0.02, 19.218], [1.839, 6.213, 18.844], [9.417, 9.362, 20.864], [0.612, 8.721, 15.731], [9.896, 2.045, 18.961], [4.234, 4.524, 20.215], [7.413, 2.534, 16.808], [0.676, 7.511, 22.53], [7.684, 6.266, 24.123], [10.045, 8.251, 17.535], [7.686, 7.51, 22.533], [7.32, 5.766, 12.271], [4.412, 3.037, 16.49], [0.393, 1.296, 17.406], [5.102, 9.663, 12.751], [7.193, 6.583, 14.109], [9.734, 0.628, 15.848], [0.79, -0.06, 14.532], [6.574, 7.566, 15.79], [1.614, 1.093, 20.242], [3.114, 7.728, 15.29], [6.575, 1.585, 17.446], [3.343, 6.144, 13.22], [8.843, 2.585, 15.009], [0.072, 9.668, 12.809], [7.168, 0.686, 19.948], [5.228, 6.511, 13.71], [3.238, 1.646, 13.766], [6.502, 0.583, 12.481], [2.256, 2.96, 15.171], [0.864, 4.544, 19.157], [7.57, 2.515, 19.315], [0.003, 5.482, 12.579], [5.526, 5.552, 16.865], [8.481, 9.28, 18.081]]}, "run_times": ["melt and quench of 2 cells with the learned potential PET-MAD, 64 runs (168 atoms): 2,200 to 5,643 s each on 4 vCPUs (AMD EPYC, Intel Xeon).", "r²SCAN relaxation, 127 runs (168 atoms): 482 to 7,716 s each on 16 vCPUs (AMD EPYC, Intel Xeon).", "HSE06 single point, 4 runs (168 atoms): 494 to 1,278 s each on 16 vCPUs (AMD EPYC, Intel Xeon)."]}